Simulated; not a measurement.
{"formula": "Rb3Sb", "space_group": "P6_3/mmc", "property": "effective masses", "method": {"name": "r²SCAN+rVV10 without spin–orbit coupling or phonons, as the bare bands' conductivity masses, averaged over each edge's carriers at 300 K", "program": "The DFT code and BoltzTraP2 26.3.1", "known_error": "In our tests against HSE06 with spin–orbit coupling, r²SCAN's mean masses were 8% off for the electrons of 12 semiconductors and 13% off for the holes of nine, which were mostly too light."}, "notes": ["A carrier's mass is the harmonic mean over directions.", "The distance to the next band is the least at one k-point, among the states within 0.1 eV of the edge.", "Spin–orbit coupling on its heavy atoms can change the masses markedly."], "caution": "Some of these results are doubtful; see the notes after them.", "values": {"electron_mass_mₑ": 0.17, "electron_masses_by_direction_mₑ": {"in the ab plane": 0.19, "along c": 0.14}, "electron_density_of_states_mass_mₑ": 0.16, "effective_density_of_conduction_states_at_300_K_per_cm3": 1.7e+18, "conduction_bottom_at": "Γ", "distance_to_the_next_conduction_band_eV": 2.04, "hole_mass_mₑ": 2.6, "hole_masses_by_direction_mₑ": {"in the ab plane": 2.4, "along c": 3.0}, "hole_density_of_states_mass_mₑ": 6.3, "effective_density_of_valence_states_at_300_K_per_cm3": 4e+20, "valence_top_at": "M", "distance_to_the_next_valence_band_eV": 0.0}, "structure": {"cell": {"a": 6.306, "c": 11.124}, "sites": [["Rb", "2b", 0, 0, 0.25], ["Rb", "4f", "1/3", "2/3", 0.5837], ["Sb", "2c", "1/3", "2/3", 0.25]], "relaxed_in": "r²SCAN+rVV10", "starting_structure": "a calculated one from the Materials Project"}, "ground_state": {"method": "r²SCAN+rVV10", "program": "dft", "energy_above_hull_meV_per_atom": 0, "magnetic_order": "none"}, "notes_on_the_results": {"notes": ["With spin–orbit coupling the valence top is at H, so the holes' masses may differ from these.", "The remaining notes are on the crystal's structure and ground state.", "In r²SCAN+rVV10, a gap as narrow as this crystal's is often half the real one, or less."]}, "run_times": {"this_property": ["r²SCAN+rVV10 single point with band energies, 3 runs (8 atoms, 75 k-points): from 7 s (bands at 1 k-point) to 15 s (bands at 25 k-points) on 4 vCPUs (AMD EPYC), summing to 33 s.", "r²SCAN+rVV10 single point with band energies, 4 runs (8 atoms, 75 k-points): from 9 s (bands at 206 k-points) to 12 s (bands at 320 k-points) on 16 vCPUs (AMD EPYC), summing to 41 s.", "BoltzTraP2, band interpolation and Boltzmann transport (8 atoms, 6 bands, 351 irreducible k-points): 18 s on 4 vCPUs (AMD EPYC).", "Together these used 14 vCPU-minutes."]}}